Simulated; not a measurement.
{"formula": "ScCo3GeC", "space_group": "P6/mmm", "property": "plasma frequency and Fermi velocity", "method": {"name": "r²SCAN", "program": "The DFT code and BoltzTraP2 26.3.1", "known_error": "In our tests on 28 metals, its plasma frequencies missed the measured ones by 13% in the median and were mostly too high, most of all in the magnets Fe and FeSn, at 1.7 and 2.6 times the measured."}, "notes": ["BoltzTraP2 interpolated the bands from 320 irreducible k-points. The sums over the Fermi surface are at 300 K, without spin–orbit coupling. The plasma frequency is Drude's, unscreened. All electrons are taken to have one mean free path λ, which isn't calculated. Correlations that make electrons heavier are left out.", "The remaining notes are on the crystal's structure and ground state.", "r²SCAN puts the magnetic metals Cr, Fe and Co too low in energy beside many of their compounds, so one that has been made can seem unstable, most of all where that element is among its competing phases."], "structure": {"cell": {"a": 4.995, "c": 6.374}, "sites": [["Sc", "1a", 0, 0, 0], ["Sc", "1b", 0, 0, 0.5], ["Co", "6i", 0.5, 0, 0.3001], ["Ge", "2c", "1/3", "2/3", 0], ["C", "2d", "1/3", "2/3", 0.5]], "relaxed_in": "r²SCAN", "starting_structure": "a calculated one, made by putting other elements into a structure from the Materials Project or the Crystallography Open Database and relaxing it with the learned potential PET-OMat"}, "values": {"plasma_frequency_eV": 2.75, "rms_fermi_velocity_1e5_m_per_s": 3.71, "resistivity_times_mean_free_path_1e-16_ohm_m2": 24.8, "lowest_plasma_frequency_eV": 2.1, "highest_plasma_frequency_eV": 3.73, "resistivity_times_mean_free_path_along_best_axis_1e-16_ohm_m2": 14.5, "resistivity_times_mean_free_path_along_worst_axis_1e-16_ohm_m2": 38.5}, "ground_state": {"method": "r²SCAN", "program": "dft", "energy_above_hull_meV_per_atom": 51, "magnetic_order": "none"}, "notes_on_the_results": {"notes": ["The plasma frequency is 2.10 eV in the ab plane and 3.73 along c, with a root mean square of 2.75. On their own k-mesh, these sums have 0.24 states per eV and atom at the Fermi level.", "The resistivity times λ is 38.5 × 10⁻¹⁶ Ω m² in the ab plane and 14.5 along c, with a harmonic mean of 24.8."]}, "run_times": {"this_property": ["r²SCAN single point with band energies (12 atoms, 384 k-points, bands at 70 k-points): 19 s on 4 vCPUs (AMD EPYC).", "r²SCAN single point with band energies, 4 runs (12 atoms, 384 k-points): from 10 s (bands at 126 k-points) to 18 s (bands at 320 k-points) on 16 vCPUs (AMD EPYC), summing to 56 s.", "BoltzTraP2, band interpolation and Boltzmann transport, 3 runs (12 atoms, 8 bands): from 4 s (70 irreducible k-points) to 7 s (320 irreducible k-points) on 4 vCPUs (AMD EPYC), summing to 15 s.", "Together these used 17 vCPU-minutes."]}}